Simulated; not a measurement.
{"formula": "BaB2O4", "space_group": "R3c", "property": "phonon spectrum", "method": {"name": "harmonic phonons by finite displacements in r²SCAN", "program": "The DFT code for the forces and phonopy 4.13 for the interpolation, with our own scripts for the force constants and sums", "known_error": "In our tests of r²SCAN on insulators without moments, the highest optical frequency at Γ, without any longitudinal shift, was typically 1.3% from the measured one (91 crystals) and the entropy at 298 K 1.2% (62), with nine in ten within about 6 and 4%, but one soft polar mode was 30% too low."}, "notes": ["The force constants are from frozen waves at 4 distinct wavevectors, on a superlattice that is at least 16 Å across.", "The LO–TO splitting is from Born charges and ε∞ found by perturbation theory with r²SCAN.", "The sums over the modes are given whether or not the crystal survives to each temperature, and leave out anharmonicity and thermal expansion.", "An instability between the calculated wavevectors could be missed, as could a weak one to a uniform strain.", "The Debye temperature is that of a Debye spectrum with the same mean frequency, and can lie far from the usual one, which rests on the sound waves.", "The dispersion's lines are in the reciprocal axes of the conventional cell, and run from Γ up to the wave that doubles the primitive cell. A point with * is interpolated, which is least sure for the lowest branches, and can make a real mode imaginary. At ζ = 0 the longitudinal modes have their shift for that direction. Only the lowest and the highest modes are listed, and … stands for the rest.", "Wavevectors q are in the reciprocal axes of the conventional cell.", "The remaining notes are on the crystal's structure and ground state.", "A real form can lie above another if it is made at high pressure or temperature. DFT can also misrank two forms, as r²SCAN puts rutile above anatase, and hcp Co above bcc.", "The gap in r²SCAN is typically 20 to 30% too narrow, by our tests."], "caution": "Some of these results are doubtful; see the notes after them.", "values": {"has_imaginary_modes": null, "highest_frequency_cm-1": 1557, "optical_frequencies_at_gamma_cm-1": [55, 55, 66, 69, 69, 71, 81, 81, 82, 85, 85, 95, 95, 98, 99, 111, 111, 112, 117, 119, 120, 120, 127, 138, 138, 139, 141, 141, 146, 146, 148, 149, 149, 158, 158, 170, 175, 180, 180, 187, 187, 197, 203, 203, 218, 244, 246, 246, 256, 256, 261, 375, 375, 378, 378, 385, 385, 397, 397, 478, 478, 481, 481, 487, 487, 491, 491, 598, 599, 600, 606, 618, 623, 635, 635, 668, 668, 692, 693, 693, 696, 696, 717, 717, 731, 737, 757, 783, 785, 790, 791, 960, 960, 962, 962, 972, 972, 974, 974, 1095, 1095, 1118, 1118, 1214, 1214, 1234, 1234, 1254, 1254, 1259, 1259, 1410, 1410, 1425, 1425, 1430, 1430, 1442, 1442, 1502, 1525, 1539, 1548], "frequencies_at_zone_boundary_cm-1": {"q = (0, 1/2, 1)": [19, 36, 47, 53, 63, 67, 67, 68, 73, 74, 76, 80, 84, 88, 89, 93, 94, 96, 104, 104, 113, 119, 120, 124, 125, 129, 136, 137, 138, 140, 140, 141, 149, 149, 156, 158, 161, 166, 169, 175, 176, 180, 186, 188, 195, 197, 203, 222, 228, 241, 251, 258, 274, 281, 376, 378, 380, 381, 388, 390, 391, 398, 478, 479, 480, 481, 488, 488, 489, 492, 598, 600, 602, 602, 620, 620, 634, 637, 668, 668, 692, 692, 693, 696, 696, 717, 717, 736, 742, 758, 784, 784, 790, 791, 960, 960, 962, 963, 972, 972, 975, 975, 1095, 1095, 1118, 1118, 1211, 1214, 1224, 1236, 1245, 1257, 1261, 1300, 1409, 1409, 1425, 1427, 1428, 1432, 1466, 1494, 1506, 1523, 1532, 1557], "q = (1/2, 0, 1/2)": [43, 43, 52, 52, 60, 60, 70, 70, 77, 77, 84, 84, 91, 91, 95, 95, 96, 96, 101, 101, 105, 105, 110, 110, 124, 124, 131, 131, 135, 135, 142, 142, 155, 155, 162, 162, 171, 171, 173, 173, 179, 179, 189, 189, 192, 192, 218, 218, 246, 246, 253, 253, 267, 267, 377, 377, 379, 379, 389, 389, 394, 394, 479, 479, 480, 480, 488, 488, 489, 489, 599, 599, 603, 603, 620, 620, 635, 635, 676, 676, 676, 676, 710, 710, 711, 711, 714, 714, 752, 752, 784, 784, 790, 790, 961, 961, 962, 962, 973, 973, 974, 974, 1095, 1095, 1118, 1118, 1217, 1217, 1224, 1224, 1255, 1255, 1282, 1282, 1414, 1414, 1417, 1417, 1436, 1436, 1471, 1471, 1512, 1512, 1545, 1545], "q = (0, 0, 3/2)": [46, 46, 46, 46, 66, 66, 66, 66, 71, 71, 89, 89, 90, 90, 90, 90, 100, 100, 100, 100, 105, 105, 122, 122, 129, 129, 129, 129, 130, 130, 146, 146, 154, 154, 154, 154, 171, 171, 172, 172, 172, 172, 192, 192, 192, 192, 207, 207, 237, 237, 237, 237, 291, 291, 379, 379, 379, 379, 392, 392, 392, 392, 480, 480, 480, 480, 489, 489, 489, 489, 599, 599, 602, 602, 620, 620, 635, 635, 676, 676, 676, 676, 708, 708, 710, 710, 710, 710, 755, 755, 784, 784, 790, 790, 961, 961, 961, 961, 974, 974, 974, 974, 1095, 1095, 1118, 1118, 1216, 1216, 1216, 1216, 1272, 1272, 1272, 1272, 1411, 1411, 1411, 1411, 1466, 1466, 1466, 1466, 1508, 1508, 1545, 1545]}, "dispersion_cm-1": {"(ζ, 0, 0)": {"ζ = 0": [0, 0, 0, 55, 55, 66, 69, 70, 71, 81, 81, 82, 85, 85, 95, 95, 98, 99, "…", 1502, 1525, 1527, 1539, 1548], "ζ = 3/4*": [20, 38, 46, 46, 59, 63, 69, 70, 73, 73, 80, 82, 84, 88, 92, 94, 96, "…", 1497, 1505, 1522, 1528, 1557], "ζ = 3/2": [19, 36, 47, 53, 63, 67, 67, 68, 73, 74, 76, 80, 84, 88, 89, "…", 1494, 1506, 1523, 1532, 1557]}, "(ζ, ζ, 0)": {"ζ = 0": [0, 0, 0, 55, 55, 66, 69, 70, 71, 81, 81, 82, 85, 85, 95, 95, 98, 99, "…", 1502, 1525, 1527, 1539, 1548], "ζ = 1/3*": [14, 47, 49, 50, 58, 64, 68, 69, 73, 76, 79, 81, 84, 88, 92, "…", 1505, 1505, 1524, 1534, 1556], "ζ = 1/2": [19, 36, 47, 53, 63, 67, 67, 68, 73, 74, 76, 80, 84, 88, 89, "…", 1494, 1506, 1523, 1532, 1557]}, "(0, 0, ζ)": {"ζ = 0": [0, 0, 0, 55, 55, 66, 69, 69, 73, 81, 81, 85, 85, 94, 95, 95, 98, 106, 111, 111, 112, 117, 120, 120, "…", 1442, 1442, 1502, 1525, 1539, 1548], "ζ = 3/4*": [27, 27, 41, 41, 59, 62, 69, 69, 78, 78, 79, 88, 88, 92, 94, 94, 100, 102, 102, 106, 114, 115, 115, "…", 1478, 1478, 1508, 1515, 1531, 1556], "ζ = 3/2": [46, 46, 46, 46, 65, 65, 65, 65, 71, 71, 89, 89, 90, 90, 90, 90, 100, 100, 100, 100, 105, 105, 122, 122, 129, 129, 129, 129, 130, 130, 146, 146, 154, 154, 154, 154, 171, 171, 172, 172, 172, 172, 192, 192, 192, 192, "…", 1272, 1272, 1272, 1272, 1411, 1411, 1411, 1411, 1466, 1466, 1466, 1466, 1508, 1508, 1545, 1545]}}, "density_of_states": {"bin_width_cm-1": 100, "percent_of_modes": [14, 22, 6, 6, 6, 2, 9, 9, 0, 6, 2, 2, 6, 0, 6, 3]}, "mean_frequency_cm-1": 561, "mean_frequency_by_element_cm-1": {"Ba": 99, "B": 904, "O": 504}, "debye_temperature_of_the_mean_frequency_K": 1075, "widest_gap_cm-1": 169, "branch_groups": [{"branches": 54, "range_cm-1": [0, 291], "kinetic_energy_percent": {"O": 58, "Ba": 33}}, {"branches": 8, "range_cm-1": [375, 398], "kinetic_energy_percent": {"O": 97}}, {"branches": 8, "range_cm-1": [478, 492], "kinetic_energy_percent": {"O": 80, "B": 20}}, {"branches": 4, "range_cm-1": [598, 606], "kinetic_energy_percent": {"O": 66, "B": 34}}, {"branches": 2, "range_cm-1": [618, 623], "kinetic_energy_percent": {"O": 72, "B": 28}}, {"branches": 2, "range_cm-1": [634, 638], "kinetic_energy_percent": {"O": 74, "B": 26}}, {"branches": 12, "range_cm-1": [668, 758], "kinetic_energy_percent": {"B": 80, "O": 20}}, {"branches": 4, "range_cm-1": [783, 791], "kinetic_energy_percent": {"O": 99}}, {"branches": 4, "range_cm-1": [960, 963], "kinetic_energy_percent": {"O": 85, "B": 15}}, {"branches": 4, "range_cm-1": [972, 975], "kinetic_energy_percent": {"O": 86, "B": 14}}, {"branches": 2, "range_cm-1": [1095, 1095], "kinetic_energy_percent": {"B": 51, "O": 49}}, {"branches": 2, "range_cm-1": [1118, 1119], "kinetic_energy_percent": {"B": 51, "O": 49}}, {"branches": 4, "range_cm-1": [1211, 1236], "kinetic_energy_percent": {"B": 65, "O": 35}}, {"branches": 4, "range_cm-1": [1245, 1308], "kinetic_energy_percent": {"B": 67, "O": 33}}, {"branches": 12, "range_cm-1": [1408, 1557], "kinetic_energy_percent": {"B": 72, "O": 28}}], "zero_point_energy_meV_per_atom": 104.2, "vibrational_free_energy_meV_per_atom": {"50 K": 104, "100 K": 102, "200 K": 91, "298 K": 75, "600 K": -5, "1000 K": -160}, "vibrational_entropy_J_per_K_mol_atoms": {"50 K": 2.3, "100 K": 6.5, "200 K": 13.4, "298 K": 18.9, "600 K": 31.4, "1000 K": 42.6}, "isochoric_heat_capacity_J_per_K_mol_atoms": {"50 K": 4.1, "100 K": 8.0, "200 K": 12.2, "298 K": 15.2, "600 K": 20.5, "1000 K": 23.0}, "isochoric_specific_heat_at_298_K_J_per_g_K": 0.477, "mean_on_site_force_constant_N_per_m": {"Ba": 100, "B": 650, "O": 385}, "rms_displacement_along_one_axis_at_298_K_Å": null, "rms_displacement_along_one_axis_at_0_K_Å": null, "rms_displacement_by_axis_at_298_K_Å": null}, "measured": ["Measured: heat capacity 109 J/(mol K) (β, single crystal, 298 K).", "Measured: heat capacity 111 J/(mol K), or 15.8 J/(K·mol of atoms) (β, single crystal, 298 K).", "Measured: heat capacity 111 J/(mol K) (β, single crystal, 298 K)."], "structure": {"cell": {"a": 12.57, "c": 12.701}, "sites": [["Ba", "18b", 0.0032, 0.3601, 0], ["B", "18b", 0.1232, 0.0221, 0.1382], ["B", "18b", 0.1296, 0.0426, 0.8761], ["O", "18b", 0.0218, 0.1186, 0.6357], ["O", "18b", 0.0413, 0.1241, 0.3782], ["O", "18b", 0.1417, 0.4288, 0.8116], ["O", "18b", 0.1696, 0.4177, 0.5374]], "relaxed_in": "r²SCAN", "starting_structure": "a measured one from the Crystallography Open Database"}, "ground_state": {"method": "r²SCAN", "program": "dft", "energy_above_hull_meV_per_atom": 8, "magnetic_order": "none"}, "notes_on_the_results": {"notes": ["The optical frequencies at Γ are without the shift of the longitudinal modes, which takes none above the highest.", "The zone's boundary is listed only where a wave doubles the cell. The softest mode there has 52% of its kinetic energy on Ba and 41% on O, and moves the atoms mostly along c. O moves furthest.", "A mode at Γ or on the zone's boundary is too soft, beside the calculation's noise, to be sure of its frequency or that it's real, so the displacements are unsettled and may be far off, and the sums at 50 to 200 K are less sure than the rest.", "The remaining notes are on the crystal's structure and ground state.", "The crystal lies 8 meV per atom above another structure of this formula, one from our own calculations in space group P2_1/c."]}, "run_times": {"this_property": ["r²SCAN single point (42 atoms, 16 k-points): 36 s on 4 vCPUs (AMD EPYC).", "r²SCAN single point, 190 runs: from 9 s (42 atoms, 16 k-points) to 38 s (84 atoms, 8 k-points) on 16 vCPUs (AMD EPYC), summing to 65 min.", "r²SCAN DFPT permittivity and Born charges with their ground state (42 atoms, 3×3×3 k-mesh, further k-points of its own for the field's response): 38 s on 16 vCPUs (AMD EPYC).", "phonopy, phonon spectrum and thermal properties from given force constants (42 atoms): 9 s on 4 vCPUs (AMD EPYC).", "phonopy, phonon density of states from given force constants (42 atoms): 3 s on 4 vCPUs (AMD EPYC).", "phonopy, phonon dispersion from given force constants (42 atoms): 3 s on 4 vCPUs (AMD EPYC).", "Together these used 18 vCPU-hours."]}}